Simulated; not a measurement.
{"formula": "AgCd2InSe4", "space_group": "I-42m", "property": "point defect", "of": {"defect": "interstitial H"}, "method": {"name": "HSE06 supercell at one k-point, with the atoms held where r²SCAN+rVV10 left them after a search in PBEsol, and corrected for its size", "program": "VASP 6.6.1, with our DFT code for the band gap and the permittivities, and pydefect 0.10.1 for the correction", "known_error": "Hydrogen's levels were 0.09 eV from measured ones on average in eight semiconductors."}, "notes": ["Charges from +1 to −1 were calculated, in a supercell of 48 atoms whose images lie 11.4 Å apart. There, at one mean-value k-point, away from Γ, VASP relaxed nine defect structures with PBEsol, and then, with r²SCAN+rVV10, the best at each charge that the defect held. A relaxation stops, often at its first step in the second functional, once it is predicted to gain under 4 meV more in the first or 8 meV in the second, and that gain is counted. One that runs out of steps may have up to 50 meV left. The size correction (after Kumagai and Oba) uses a static permittivity of 10.4 to 10.6 by axis.", "Only its likeliest places were calculated, so a lower one may have been missed. Only the nearest neighbours are listed, so longer bonds may be left out.", "A shallow level's depth isn't the hybrid's own, since the model takes its mass and permittivity from the study in r²SCAN.", "The remaining notes are on the crystal's structure and ground state.", "r²SCAN+rVV10 puts Cu's and Ag's filled d levels too high, so such a compound's gap is typically 0.6 to 1.1 eV too narrow, and can close."], "caution": "Some of these results are doubtful; see the notes after them.", "structure": {"cell": {"a": 6.115, "c": 11.978}, "sites": [["Ag", "2a", 0, 0, 0], ["Cd", "4d", 0, 0.5, 0.25], ["In", "2b", 0, 0, 0.5], ["Se", "8i", 0.2468, 0.2468, 0.3769]], "relaxed_in": "r²SCAN+rVV10", "starting_structure": "a calculated one from the Alexandria database"}, "values": {"host_band_gap_eV": 1.19, "stable_charges": [1, 0], "transition_levels": [{"charges": "+1/0", "above_valence_band_eV": 1.18, "below_conduction_band_eV": 0.01, "kind": "shallow donor"}]}, "ground_state": {"method": "r²SCAN+rVV10", "program": "our DFT code", "energy_above_hull_meV_per_atom": 1, "magnetic_order": "none"}, "notes_on_the_results": {"notes": ["VASP then ran HSE06 on three of the defect's structures and on the perfect cell, with the atoms held. Those are the states that were stable in r²SCAN or might become so, and the hybrid hasn't tested any other charge. The valence-band top is the perfect cell's highest level, moved by r²SCAN's step from its k-point to the true top, and the gap of 1.2 eV is HSE06's by our DFT code.", "As the Fermi level rises through the gap, the defect's charge goes from +1 to 0. (+1/0) is shallow: no deeper state of its electron was found, and a hydrogen-like model with a calculated band mass of 0.1 free-electron masses binds it by roughly 0.013 eV. No negative state was found to be stable in the gap (though the crossing (+1/−1) lies only 0.32 eV inside the conduction band).", "Counting from the valence-band top, the study from r²SCAN+rVV10's energies, in the same gap, has (+1/0) shallow, about 0.013 eV from the conduction-band bottom by a hydrogen-like model.", "At a charge of +1, it has 1 Se at 1.53 Å.", "In HSE06 some of the charge is in a band at a charge of 0, so that state is left out.", "These further numbers aren't settled. A state at a charge of 0 isn't counted, since some of the charge is in a band. If it is counted, then by HSE06's own states, at +1, 0 and −1, (+1/0) lies 0.81 eV inside the conduction band. The energy of so spread an electron depends on the cell. At its one k-point, the perfect crystal's lowest empty level lies 1.08 eV above the conduction-band bottom, and the electron gains up to 0.10 eV by exchange with itself."]}, "run_times": {"this_property": ["Our DFT code, r²SCAN single point, 2 runs (8 atoms): 6 s (75 k-points) and 12 s (200 k-points) on 4 vCPUs (Intel Xeon 6975P-C).", "Our DFT code, r²SCAN single point with band energies, 3 runs (8 atoms): from 8 s (75 k-points, bands at 4 k-points) to 14 s (5×5×5 k-mesh, bands at 70 k-points) on 4 vCPUs, summing to 31 s.", "Our DFT code, HSE06 single point (8 atoms, 75 k-points): 36 s on 16 vCPUs (AMD EPYC).", "Our DFT code, r²SCAN DFPT Γ-point phonons, permittivity and Born charges with their ground state (8 atoms, 200 k-points, further k-points of its own for the field's response): 4.3 min on 4 vCPUs (Intel Xeon 6975P-C).", "pydefect, finite-size charge corrections, 11 runs: 2 to 3 s each on 4 vCPUs, summing to 24 s.", "Its runs, timed or not, include those on the perfect crystal, and the semilocal search for the defect's structures."]}}